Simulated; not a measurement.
{"formula": "LaHfCo", "space_group": "P4/nmm", "property": "electric field gradients and quadrupole couplings", "method": {"name": "r²SCAN", "program": "dft", "known_error": "In our tests on 74 crystals, 83 quadrupole couplings of various elements lay typically 10% from the measured ones, and within 25% four times in five, though small ones can be far off."}, "notes": ["The gradients are for atoms at rest. Vzz is the tensor's principal value of largest size. A coupling is the size of eQVzz/h, for the isotope's tabulated quadrupole moment Q (Stone, IAEA, INDC(NDS)-0833, 2021).", "Spin–orbit coupling is left out, which can move the gradients at and beside Hf. In our tests it moved some heavy elements' by next to nothing, and Bi's in Bi₂Se₃ by over half.", "The remaining notes are on the crystal's structure and ground state.", "r²SCAN puts the magnetic metals Cr, Fe and Co too low in energy beside many of their compounds, so one that has been made can seem unstable, most of all where that element is among its competing phases."], "caution": "Some of these results are doubtful; see the notes after them.", "structure": {"origin_choice": 2, "cell": {"a": 4.56, "c": 6.275}, "sites": [["La", "2c", 0.25, 0.25, 0.3947], ["Hf", "2a", 0.75, 0.25, 0], ["Co", "2c", 0.25, 0.25, 0.8009]], "relaxed_in": "r²SCAN", "starting_structure": "a calculated one from the Alexandria database"}, "values": {"sites": {"La": {"Vzz_1e21_V_per_m2": 9.26, "asymmetry": 0.0, "isotope": "139La", "quadrupole_coupling_size_MHz": 46.1, "highest_NQR_line_MHz": 9.88}, "Hf": {"Vzz_1e21_V_per_m2": 16.3, "asymmetry": 0.0, "isotope": "177Hf", "quadrupole_coupling_size_MHz": 1326, "highest_NQR_line_MHz": 284}, "Co": {"Vzz_1e21_V_per_m2": 5.07, "asymmetry": 0.0, "Vzz_axis": "along c (towards a neighbouring La)", "isotope": "59Co", "quadrupole_coupling_size_MHz": 51.5, "highest_NQR_line_MHz": 11.0}}}, "ground_state": {"method": "r²SCAN", "program": "dft", "energy_above_hull_meV_per_atom": 142, "magnetic_order": "none"}, "notes_on_the_results": {"notes": ["By Löwdin's projections, Co's d orbitals hold 7.94 electrons, and dxy + dx²−y² − (dxz + dyz)/2 − dz² is −0.03, with z along the axis of Vzz. These counts move charge from anions to cations, so they compare only between sites with like neighbours, and to about 0.03 electron. A positive imbalance makes Vzz more positive, but uneven p orbitals, which aren't counted, often outweigh it.", "At La and Hf, a coarser mesh of k-points may change the gradient by up to a quarter, or by 0.04 × 10²¹ V/m² where it is small."]}, "run_times": {"this_property": ["r²SCAN single point with electric field gradients (6 atoms, 2,916 k-points): 18 s on 16 vCPUs (AMD EPYC).", "r²SCAN single point with electric field gradients (6 atoms, 1,372 k-points): 34 s on 4 vCPUs (AMD EPYC).", "r²SCAN single point (6 atoms, 640 k-points): 26 s on 4 vCPUs (AMD EPYC).", "Together these used 8.8 vCPU-minutes."]}}